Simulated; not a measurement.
{"material": "amorphous Mg₀.₉Y₀.₁O₁.₀₅ on 4H-SiC", "family": "amorphous insulators on GaN and silicon carbide", "design": {"channel": "4H-SiC", "host": "Mg", "guest": "Y", "share": 0.1, "nitrogen": 0}, "what": "one cell of amorphous Mg₀.₉Y₀.₁O₁.₀₅", "formula": "Mg56Y6O65", "method": "Quenched from the melt with the learned potential PET-MAD, which also gave the vibrations, and relaxed with its cell in r²SCAN (our DFT code). The gap with vibrations is from one snapshot, so its difference from the gap at rest is noisy. A gap is at Γ. It passes over one filled level for every 20 anions, and up to as many empty ones that are spread over fewer than ten atoms. The optical permittivity is from r²SCAN in VASP.", "check_against_measurements": {"summary": "Barriers for holes were compared with 18 photoemission values from three groups, mostly of simple oxides on GaN. A change of insulator within one group's values was 0.63 eV off, against 1.03 eV for predicting no change, but among the metal oxides alone it was hardly better than predicting no change. Barriers for electrons failed the same check (1.6 eV off, no better than no change), and oxynitrides, the interface's own dipole and the other properties are unchecked.", "properties": {"barrier for holes": {"bar": "missed, with an error in a change of 0.63 eV, where 0.5 was allowed and predicting no change gives 1.03", "least_change_taken_as_resolved": "0.65 eV"}}, "failed": {"barrier for electrons": "an error in a change of 1.63 eV, against a bar of 0.50 and 1.60 for predicting no change"}}, "known_limit": "Against 12 measured cases on GaN and SiC, ten of this method's conduction edges were within about 0.8 eV, as often high as low. MgO's was about 3 eV too low, and that of an oxide of Al and Ti 1.5 eV too high. So a change in the barrier for electrons between insulators was no better than predicting none.", "caveats": ["By our own rule, a cell is partly crystallised if its cations' strongest Bragg peak is over half a perfect crystal's. Glassy ones have 0.15 to 0.4 of it, and some lie between.", "The hybrid's gaps of these glasses can miss those of real films by about 2 eV either way. Silica's is 9.9 eV against a measured 8.9 (Afanas'ev and Stesmans, 2000), and MgO's barriers on GaN are 2.3 eV for holes and 0.1 for electrons, against a measured 1.2 and 2.8 (Supardan and colleagues, 2019)."], "quench_ps": 13.8, "partly_crystallised": false, "density_g_cm3": 3.194, "optical_permittivity_zz": 3.033, "gap_ev": {"r2scan": 3.279, "hse06": 4.224, "dielectric_dependent_pbe0": 5.693, "dielectric_dependent_pbe0_with_vibrations": 5.531}, "cations": {"Mg": {"anions_around": 4.482, "median_bond_angstrom": 2.012}, "Y": {"anions_around": 6.5, "median_bond_angstrom": 2.331}}, "largest_force_left_ev_angstrom": 0.02, "structure_from_learned_potential": {"lattice_angstrom": [[11.502, 0.0, 0.0], [0.0, 11.502, 0.0], [0.0, 0.0, 11.502]], "sites_fractional": [["Mg", 0.427, 0.3421, 0.4799], ["Mg", 0.8162, 0.7337, 0.914], ["Mg", 0.1341, 0.1034, 0.5259], ["O", 0.3835, 0.2017, 0.3869], ["O", 0.0495, 0.6197, 0.8762], ["O", 0.5189, 0.1362, 0.8361], ["Mg", 0.237, 0.2655, 0.3483], ["O", 0.2048, 0.4879, 0.0177], ["O", 0.1948, 0.872, 0.2878], ["O", 0.955, 0.4129, 0.1017], ["Mg", 0.44, 0.8846, 0.5823], ["Mg", 0.1072, 0.1985, 0.823], ["O", 0.6906, 0.8989, 0.355], ["O", 0.2079, 0.784, 0.9686], ["Mg", 0.7061, 0.4949, 0.0081], ["Mg", 0.6362, 0.999, 0.4925], ["Mg", 0.9316, 0.4714, 0.9338], ["O", 0.3617, 0.0681, 0.149], ["Mg", 0.9483, 0.1347, 0.651], ["O", 0.2641, 0.5848, 0.3087], ["Mg", 0.3676, 0.4325, 0.9669], ["Mg", 0.8611, 0.9441, 0.7518], ["O", 0.9277, 0.526, 0.6512], ["Mg", 0.1654, 0.5242, 0.4579], ["O", 0.0909, 0.2433, 0.6398], ["O", 0.4652, 0.5242, 0.56], ["O", 0.6304, 0.3261, 0.63], ["Y", 0.2848, 0.9001, 0.1068], ["Mg", 0.7136, 0.37, 0.7743], ["O", 0.8164, 0.6364, 0.2823], ["O", 0.9203, 0.8633, 0.9694], ["Mg", 0.6308, 0.4545, 0.5126], ["O", 0.4429, 0.9073, 0.9504], ["Mg", 0.3067, 0.8876, 0.4064], ["O", 0.8421, 0.5975, 0.0085], ["Mg", 0.0099, 0.0695, 0.9965], ["O", 0.7808, 0.3433, 0.9315], ["O", 0.6555, 0.798, 0.9016], ["O", 0.2566, 0.3849, 0.4746], ["O", 0.0426, 0.3732, 0.8452], ["O", 0.414, 0.6073, 0.8602], ["Mg", 0.0861, 0.0091, 0.2728], ["Mg", 0.8221, 0.2966, 0.0947], ["O", 0.5983, 0.6359, 0.0688], ["Mg", 0.5646, 0.8236, 0.0499], ["Mg", 0.2618, 0.1925, 0.0883], ["Mg", 0.7755, 0.9675, 0.9879], ["Mg", 0.7604, 0.8025, 0.5899], ["O", 0.787, 0.3909, 0.4417], ["Mg", 0.4653, 0.1008, 0.2881], ["Mg", 0.9916, 0.85, 0.1289], ["Mg", 0.133, 0.6408, 0.0254], ["O", 0.048, 0.6905, 0.1661], ["O", 0.0227, 0.472, 0.3852], ["Mg", 0.0489, 0.6338, 0.7052], ["Mg", 0.889, 0.0026, 0.4656], ["O", 0.3074, 0.3833, 0.7994], ["O", 0.5923, 0.8176, 0.6232], ["Mg", 0.3496, 0.7723, 0.8721], ["O", 0.9694, 0.0795, 0.8172], ["O", 0.6872, 0.4153, 0.1622], ["Mg", 0.5374, 0.8273, 0.3154], ["Mg", 0.035, 0.8236, 0.5533], ["O", 0.7819, 0.9748, 0.5959], ["O", 0.6734, 0.1459, 0.4121], ["O", 0.0215, 0.9894, 0.575], ["Mg", 0.8243, 0.8006, 0.3303], ["Mg", 0.6671, 0.5708, 0.2378], ["O", 0.3507, 0.8354, 0.7182], ["Mg", 0.5417, 0.1933, 0.679], ["Mg", 0.3809, 0.5181, 0.7141], ["O", 0.1221, 0.1956, 0.9937], ["O", 0.1001, 0.9782, 0.1062], ["O", 0.9057, 0.1725, 0.4896], ["Mg", 0.2242, 0.955, 0.7086], ["Mg", 0.6906, 0.3031, 0.3204], ["O", 0.92, 0.9413, 0.281], ["Mg", 0.9731, 0.3659, 0.6898], ["O", 0.2672, 0.9891, 0.5408], ["Mg", 0.2616, 0.4701, 0.1857], ["Mg", 0.3605, 0.2123, 0.8247], ["O", 0.7072, 0.6096, 0.557], ["Mg", 0.7599, 0.2441, 0.5424], ["Mg", 0.3925, 0.1036, 0.5227], ["Y", 0.8778, 0.5666, 0.458], ["O", 0.2096, 0.5612, 0.6764], ["Mg", 0.8243, 0.1755, 0.8682], ["O", 0.8466, 0.1174, 0.0389], ["Mg", 0.2531, 0.7221, 0.6145], ["Mg", 0.5496, 0.6756, 0.5469], ["O", 0.6475, 0.9659, 0.0987], ["Mg", 0.4024, 0.5909, 0.4066], ["O", 0.1116, 0.8016, 0.7082], ["Mg", 0.7844, 0.6038, 0.7081], ["O", 0.684, 0.5335, 0.8248], ["O", 0.8323, 0.2307, 0.249], ["O", 0.5472, 0.3963, 0.3657], ["O", 0.3909, 0.26, 0.9968], ["Mg", 0.4586, 0.6346, 0.1678], ["Y", 0.742, 0.0631, 0.2383], ["O", 0.3904, 0.2439, 0.6246], ["Mg", 0.9194, 0.5714, 0.1615], ["O", 0.4617, 0.9619, 0.3958], ["O", 0.1281, 0.6955, 0.4856], ["O", 0.8497, 0.7624, 0.7414], ["O", 0.3818, 0.7482, 0.4905], ["Mg", 0.5216, 0.3572, 0.1899], ["O", 0.2397, 0.1011, 0.7856], ["O", 0.58, 0.1892, 0.1884], ["O", 0.5433, 0.6518, 0.3285], ["Mg", 0.2424, 0.3264, 0.6374], ["O", 0.4385, 0.8024, 0.1731], ["O", 0.8385, 0.2599, 0.7084], ["Mg", 0.0622, 0.7997, 0.8726], ["Y", 0.9655, 0.2908, 0.3589], ["Mg", 0.1709, 0.4859, 0.8405], ["O", 0.2011, 0.3155, 0.1942], ["O", 0.8901, 0.7715, 0.4821], ["Mg", 0.1456, 0.7096, 0.31], ["Y", 0.5703, 0.9427, 0.7886], ["O", 0.4192, 0.4751, 0.1287], ["Mg", 0.0992, 0.3485, 0.0543], ["Mg", 0.5753, 0.6446, 0.892], ["O", 0.5209, 0.0369, 0.6158], ["Y", 0.5085, 0.1035, 0.0247], ["O", 0.7345, 0.0241, 0.8369], ["O", 0.1127, 0.1508, 0.3638]]}, "structure_after_r2scan": {"lattice_angstrom": [[11.8, -0.169, 0.076], [-0.169, 11.236, -0.183], [0.076, -0.183, 11.513]], "sites_fractional": [["Mg", 0.4266, 0.3497, 0.4758], ["Mg", 0.8149, 0.7345, 0.91], ["Mg", 0.1393, 0.0992, 0.5242], ["O", 0.3815, 0.2053, 0.381], ["O", 0.0505, 0.6194, 0.8795], ["O", 0.5174, 0.1424, 0.8352], ["Mg", 0.2368, 0.2662, 0.3469], ["O", 0.2082, 0.4917, 0.0199], ["O", 0.1946, 0.8705, 0.2921], ["O", 0.9554, 0.415, 0.1014], ["Mg", 0.4372, 0.8816, 0.585], ["Mg", 0.1078, 0.1976, 0.822], ["O", 0.6892, 0.8946, 0.3569], ["O", 0.2128, 0.7825, 0.9691], ["Mg", 0.7038, 0.5081, 0.0135], ["Mg", 0.6384, 0.9955, 0.499], ["Mg", 0.9301, 0.4712, 0.9351], ["O", 0.3591, 0.0695, 0.1427], ["Mg", 0.9483, 0.1314, 0.6431], ["O", 0.2512, 0.586, 0.3146], ["Mg", 0.3701, 0.4431, 0.9678], ["Mg", 0.8586, 0.9465, 0.7562], ["O", 0.9304, 0.5244, 0.6513], ["Mg", 0.1611, 0.5197, 0.4571], ["O", 0.0951, 0.2412, 0.6362], ["O", 0.4675, 0.5237, 0.5583], ["O", 0.6389, 0.3247, 0.6373], ["Y", 0.2826, 0.8948, 0.1149], ["Mg", 0.7233, 0.3664, 0.7777], ["O", 0.8113, 0.6231, 0.2906], ["O", 0.9203, 0.8689, 0.9671], ["Mg", 0.6333, 0.4503, 0.5265], ["O", 0.4526, 0.9104, 0.9452], ["Mg", 0.3058, 0.8843, 0.4083], ["O", 0.8442, 0.6045, 0.0105], ["Mg", 0.0099, 0.0665, 0.9983], ["O", 0.7862, 0.3469, 0.9324], ["O", 0.662, 0.8052, 0.8902], ["O", 0.2617, 0.3903, 0.4747], ["O", 0.0429, 0.3715, 0.8459], ["O", 0.4187, 0.6094, 0.857], ["Mg", 0.0843, 0.0016, 0.2749], ["Mg", 0.819, 0.299, 0.0953], ["O", 0.5947, 0.6425, 0.0463], ["Mg", 0.5652, 0.8236, 0.0402], ["Mg", 0.2612, 0.1943, 0.0843], ["Mg", 0.7741, 0.9728, 0.9862], ["Mg", 0.7572, 0.7997, 0.5901], ["O", 0.7797, 0.3937, 0.4419], ["Mg", 0.4602, 0.0996, 0.2821], ["Mg", 0.9822, 0.8488, 0.1268], ["Mg", 0.1299, 0.6413, 0.0297], ["O", 0.0417, 0.6918, 0.1694], ["O", 0.0207, 0.459, 0.394], ["Mg", 0.0543, 0.6294, 0.7083], ["Mg", 0.8887, 0.9852, 0.4659], ["O", 0.3072, 0.3851, 0.8014], ["O", 0.5902, 0.8209, 0.6106], ["Mg", 0.3539, 0.7743, 0.8723], ["O", 0.9708, 0.0796, 0.8121], ["O", 0.6821, 0.4183, 0.1597], ["Mg", 0.5367, 0.8321, 0.3106], ["Mg", 0.0262, 0.8197, 0.5646], ["O", 0.7819, 0.9767, 0.6014], ["O", 0.6685, 0.1441, 0.4159], ["O", 0.022, 0.988, 0.5662], ["Mg", 0.817, 0.7927, 0.3283], ["Mg", 0.6631, 0.5372, 0.2902], ["O", 0.3471, 0.8347, 0.719], ["Mg", 0.5367, 0.1996, 0.679], ["Mg", 0.379, 0.522, 0.7111], ["O", 0.1237, 0.1949, 0.9923], ["O", 0.0999, 0.9733, 0.1073], ["O", 0.8997, 0.1642, 0.4819], ["Mg", 0.2293, 0.9566, 0.7103], ["Mg", 0.6833, 0.2932, 0.323], ["O", 0.9147, 0.9352, 0.2753], ["Mg", 0.9803, 0.3649, 0.689], ["O", 0.2696, 0.9906, 0.5428], ["Mg", 0.2624, 0.4746, 0.1854], ["Mg", 0.3616, 0.217, 0.83], ["O", 0.7102, 0.6128, 0.5561], ["Mg", 0.7626, 0.2416, 0.5423], ["Mg", 0.3978, 0.1041, 0.5151], ["Y", 0.8841, 0.5637, 0.4605], ["O", 0.2101, 0.5598, 0.6798], ["Mg", 0.8364, 0.181, 0.8683], ["O", 0.854, 0.1223, 0.0372], ["Mg", 0.2466, 0.7236, 0.616], ["Mg", 0.5553, 0.6741, 0.5275], ["O", 0.6499, 0.9655, 0.099], ["Mg", 0.3902, 0.5929, 0.406], ["O", 0.1122, 0.8048, 0.712], ["Mg", 0.7907, 0.6017, 0.704], ["O", 0.6936, 0.5354, 0.8221], ["O", 0.8243, 0.2319, 0.2483], ["O", 0.5562, 0.404, 0.3655], ["O", 0.3947, 0.2661, 0.0003], ["Mg", 0.48, 0.6343, 0.1647], ["Y", 0.7405, 0.0572, 0.2433], ["O", 0.3947, 0.2507, 0.6187], ["Mg", 0.9104, 0.5724, 0.1613], ["O", 0.4567, 0.9632, 0.3909], ["O", 0.1129, 0.6887, 0.4929], ["O", 0.8519, 0.7645, 0.7366], ["O", 0.3692, 0.7465, 0.4914], ["Mg", 0.521, 0.355, 0.1824], ["O", 0.2413, 0.1063, 0.7882], ["O", 0.5779, 0.1878, 0.1907], ["O", 0.5408, 0.6545, 0.3368], ["Mg", 0.2463, 0.325, 0.6366], ["O", 0.4408, 0.8015, 0.1699], ["O", 0.8455, 0.2606, 0.7052], ["Mg", 0.0673, 0.8023, 0.8775], ["Y", 0.9656, 0.2785, 0.3528], ["Mg", 0.1725, 0.485, 0.8438], ["O", 0.1985, 0.3166, 0.195], ["O", 0.8865, 0.7813, 0.4785], ["Mg", 0.1344, 0.708, 0.3154], ["Y", 0.5779, 0.9497, 0.7835], ["O", 0.4187, 0.4775, 0.1368], ["Mg", 0.0973, 0.3498, 0.057], ["Mg", 0.5796, 0.6463, 0.8758], ["O", 0.5185, 0.0389, 0.614], ["Y", 0.5076, 0.1028, 0.0216], ["O", 0.7355, 0.035, 0.8393], ["O", 0.1135, 0.1479, 0.3646]]}, "run_times": ["r²SCAN and HSE06 on the channel's crystal in our DFT code (8 atoms): 8 s on 16 vCPUs (Intel Xeon).", "melt, quench and vibrations of the glass with PET-MAD, 6 runs (127 atoms): 1,212 to 2,663 s each on 4 vCPUs (AMD EPYC, Intel Xeon).", "r²SCAN relaxation of the glass in our DFT code, 6 runs (127 atoms): 217 to 821 s each on 16 vCPUs (Intel Xeon).", "levels of the glass in our DFT code, once with HSE06 and twice with dielectric-dependent PBE0, 6 runs (127 atoms): 315 to 1,377 s each on 16 vCPUs (AMD EPYC, Intel Xeon).", "melt and quench of the insulator on the channel with PET-MAD, 10 runs (299 atoms): 959 to 2,283 s each on 16 vCPUs (AMD EPYC, Intel Xeon).", "r²SCAN relaxation of the stack in our DFT code, 10 runs (395 atoms): 210 to 557 s each on 16 vCPUs (AMD EPYC, Intel Xeon)."]}